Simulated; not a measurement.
{"formula": "HfRhPt2", "space_group": "P4/mmm", "property": "electric field gradients and quadrupole couplings", "method": {"name": "r²SCAN", "program": "dft", "known_error": "These runs use's own PAW data, which differ from the ground state's."}, "notes": ["The gradients are for atoms at rest. Vzz is the tensor's principal value of largest size. A coupling is the size of eQVzz/h, for the isotope's tabulated quadrupole moment Q (Stone, IAEA, INDC(NDS)-0833, 2021).", "Spin–orbit coupling is left out, which can move the gradients at and beside Hf and Pt. In our tests it moved some heavy elements' by next to nothing, and Bi's in Bi₂Se₃ by over half.", "We haven't compared a gradient at Pt with measurement, so the known error doesn't cover it."], "caution": "Some of these results are doubtful; see the notes after them.", "values": {"sites": {"Hf": {"Vzz_1e21_V_per_m2": -1.01, "asymmetry": 0.0, "isotope": "177Hf", "quadrupole_coupling_size_MHz": 82.2, "highest_NQR_line_MHz": 17.6}, "Rh": {"Vzz_1e21_V_per_m2": -3.27, "asymmetry": 0.0}, "Pt": {"Vzz_1e21_V_per_m2": -7.07, "asymmetry": 0.25, "Vzz_axis": "at right angles to c"}}}, "structure": {"cell": {"a": 3.939, "c": 4.035}, "sites": [["Hf", "1a", 0, 0, 0], ["Rh", "1c", 0.5, 0.5, 0], ["Pt", "2e", 0, 0.5, 0.5]], "relaxed_in": "r²SCAN", "starting_structure": "a calculated one from the Alexandria database"}, "ground_state": {"method": "r²SCAN", "program": "dft", "energy_above_hull_meV_per_atom": 0, "magnetic_order": "none"}, "notes_on_the_results": {"notes": ["By Löwdin's projections in the DFT code, Pt's d orbitals hold 8.90 electrons, and dxy + dx²−y² − (dxz + dyz)/2 − dz² is +0.01, with z along the axis of Vzz. These counts move charge from anions to cations, so they compare only between sites with like neighbours, and to about 0.03 electron. A positive imbalance makes Vzz more positive, but uneven p orbitals, which aren't counted, often outweigh it.", "The gradient at Pt is what is left of large parts that cancel.", "At Hf and Rh, a coarser mesh of k-points may change the gradient by up to a quarter, or by 0.04 × 10²¹ V/m² where it is small."]}, "run_times": {"this_property": ["r²SCAN single point with electric field gradients (4 atoms, 15,876 k-points): 2.7 min on 4 vCPUs (Intel Xeon).", "r²SCAN single point with electric field gradients on a coarser k-mesh as a check (4 atoms, 6,300 k-points): 71 s on 4 vCPUs (Intel Xeon).", "r²SCAN single point (4 atoms, 3,168 k-points): 26 s on 4 vCPUs (AMD EPYC).", "Together these used 17 vCPU-minutes."]}}